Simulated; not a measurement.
{"formula": "La2Pd3Al5", "space_group": "Ibam", "property": "electric field gradients and quadrupole couplings", "method": {"name": "r²SCAN", "program": "our DFT code", "known_error": "In our tests on 74 crystals, 83 quadrupole couplings of various elements lay typically 10% from the measured ones, and within 25% four times in five, though small ones can be far off."}, "notes": ["The gradients are for atoms at rest. Vzz is the tensor's principal value of largest size. A coupling is the size of eQVzz/h, for the isotope's tabulated quadrupole moment Q (Stone, IAEA, INDC(NDS)-0833, 2021). A site's number counts its element's sites in the structure's order."], "caution": "Some of these results are doubtful; see the notes after them.", "structure": {"cell": {"a": 10.611, "b": 12.785, "c": 5.853}, "sites": [["La", "8j", 0.224, 0.3617, 0], ["Pd", "4a", 0, 0, 0.25], ["Pd", "8j", 0.1038, 0.6385, 0], ["Al", "4b", 0.5, 0, 0.25], ["Al", "8g", 0, 0.2168, 0.25], ["Al", "8j", 0.1571, 0.0965, 0]], "relaxed_in": "r²SCAN", "starting_structure": "a calculated one from the Alexandria database"}, "values": {"sites": {"La": {"Vzz_1e21_V_per_m2": -1.79, "asymmetry": 0.28, "isotope": "139La", "quadrupole_coupling_size_MHz": 8.9, "highest_NQR_line_MHz": 1.89}, "Pd1": {"Vzz_1e21_V_per_m2": -2.3, "asymmetry": 0.52, "isotope": "105Pd", "quadrupole_coupling_size_MHz": 36.7, "highest_NQR_line_MHz": 10.5}, "Pd2": {"Vzz_1e21_V_per_m2": 7.65, "asymmetry": 0.36, "isotope": "105Pd", "quadrupole_coupling_size_MHz": 122, "highest_NQR_line_MHz": 35.8}, "Al1": {"Vzz_1e21_V_per_m2": -1.96, "asymmetry": 0.74, "Vzz_axis": "along b", "isotope": "27Al", "quadrupole_coupling_size_MHz": 6.93, "highest_NQR_line_MHz": 1.92}, "Al2": {"Vzz_1e21_V_per_m2": 1.04, "asymmetry": 0.09, "Vzz_axis": "at 53° to its shortest bond (to Pd)", "isotope": "27Al", "quadrupole_coupling_size_MHz": 3.67, "highest_NQR_line_MHz": 1.1}, "Al3": {"Vzz_1e21_V_per_m2": -1.41, "asymmetry": 0.42, "Vzz_axis": "at 36° to its shortest bond (to Pd)", "isotope": "27Al", "quadrupole_coupling_size_MHz": 4.99, "highest_NQR_line_MHz": 1.45}}}, "ground_state": {"method": "r²SCAN", "program": "our DFT code", "energy_above_hull_meV_per_atom": 21, "magnetic_order": "none"}, "notes_on_the_results": {"notes": ["By Löwdin's projections, Al1's p orbital along the axis of Vzz holds 0.80 electrons, and the two across it 0.68 each on average; Al2's p orbital along the axis of Vzz holds 0.69 electrons, and the two across it 0.78 each on average; Al3's p orbital along the axis of Vzz holds 0.80 electrons, and the two across it 0.72 each on average. These counts move charge from anions to cations, so they compare only between sites with like neighbours, and to about 0.03 electron. In our tests an imbalance of under 0.2 electron followed the gradient poorly.", "The gradient at Pd1 and Pd2 is what is left of large parts that cancel. In our repeats of gradients over 0.3 × 10²¹ V/m² that passed our other checks, our DFT code's and VASP's sizes differed by over a quarter at 3 of 36 sites of Pd and 12 of 55 of Pt.", "At La, Pd1 and Pd2, a coarser mesh of k-points may change the gradient by up to a quarter, or by 0.04 × 10²¹ V/m² where it is small."]}, "run_times": {"this_property": ["Our DFT code, r²SCAN single point with electric field gradients, 2 runs (20 atoms): 15 s (288 k-points) and 30 s (540 k-points) on 16 vCPUs (AMD EPYC).", "Our DFT code, r²SCAN single point (20 atoms, 288 k-points): 22 s on 16 vCPUs (AMD EPYC).", "Together these used 18 vCPU-minutes."]}}